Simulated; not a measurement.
{"formula": "Ca2TiO4", "space_group": "I4/mmm", "property": "electronic permittivity and Born charges", "method": {"name": "HSE06 perturbation theory, with the ions held, on the structure from r²SCAN", "program": "dft", "known_error": "In our tests of HSE06 on 19 crystals without moments, the electronic permittivity was typically 2% from the measured one, and at worst 35% too low."}, "notes": ["The indices and the reflectance, at normal incidence, hold well below the gap and above the vibrations, and the polarisability is by Clausius and Mossotti's relation. A single permittivity is a mean over directions, and the single index and the reflectance follow from the mean electronic permittivity. The principal indices are listed lowest first, and the birefringence is their spread.", "Tensors have x along a and y in the plane of a and b, and a Born tensor is that of the atom at its site's listed position, with a row for each direction of the field. An element's sites are numbered in the structure's order.", "The structure's stability wasn't tested in HSE06.", "The remaining notes are on the crystal's structure and ground state.", "The gap in r²SCAN is typically 20 to 30% too narrow, by our tests."], "caution": "The crystal's structure or ground state is in some doubt; see the notes after the results.", "values": {"electronic_permittivity": 4.25, "refractive_index": 2.06, "principal_refractive_indices": [2.057, 2.063, 2.063], "birefringence": 0.006, "reflectance_below_the_gap": 0.12, "electronic_polarisability_Å3_per_formula_unit": 10.7, "electronic_permittivity_tensor": [[4.26, 0, 0], [0, 4.26, 0], [0, 0, 4.23]], "born_charges_e": [{"site": "Ca", "mean": 2.44, "tensor": [[2.3, 0, 0], [0, 2.3, 0], [0, 0, 2.72]]}, {"site": "Ti", "mean": 6.19, "tensor": [[6.6, 0, 0], [0, 6.6, 0], [0, 0, 5.37]]}, {"site": "O1", "mean": -2.94, "tensor": [[-1.93, 0, 0], [0, -5.33, 0], [0, 0, -1.58]]}, {"site": "O2", "mean": -2.59, "tensor": [[-1.97, 0, 0], [0, -1.97, 0], [0, 0, -3.83]]}]}, "structure": {"cell": {"a": 3.817, "c": 11.887}, "sites": [["Ca", "4e", 0, 0, 0.3538], ["Ti", "2a", 0, 0, 0], ["O", "4c", 0, 0.5, 0], ["O", "4e", 0, 0, 0.1657]], "relaxed_in": "r²SCAN", "starting_structure": "a calculated one from the Materials Project"}, "ground_state": {"method": "r²SCAN", "program": "dft", "energy_above_hull_meV_per_atom": 43, "magnetic_order": "none"}, "notes_on_the_results": {"notes": ["The field's first k-mesh was too coarse, so HSE06's response is from a finer one.", "The remaining notes are on the crystal's structure and ground state.", "The crystal lies 43 meV per atom above another structure of this formula, one built by analogy with a form of Ca₂GeO₄, in space group Pnma."]}, "run_times": {"this_property": ["HSE06 single point (7 atoms, 75 k-points): 9 s on 16 vCPUs (AMD EPYC).", "HSE06 DFPT permittivity and Born charges with their ground state, 2 runs (7 atoms): 1.9 min (75 k-points) and 3.0 min (243 k-points) on 16 vCPUs (AMD EPYC).", "Together these used 81 vCPU-minutes."]}}